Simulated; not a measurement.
{"formula": "Y2Sn5", "space_group": "Pmmn", "property": "optical response and colour of a metal", "method": {"name": "r²SCAN", "program": "dft", "known_error": "In our tests on 21 metals, its reflectance near 633 nm missed the measured one by 4 percentage points in the median, but by 19 to 28 in copper, TiN and AuAl₂, and in an earlier test by 38 in VN."}, "notes": ["The spectrum is that of independent particles, without local fields or spin–orbit coupling. The free electrons' damping isn't calculated, but taken as 0.1 eV. The transitions between bands are smeared by 0.1 eV, and their lifetimes, which would smooth peaks and dips, are left out.", "A reflectance is a flat surface's at normal incidence, and the colour is that of its mirror reflection in daylight. They and ε are means over polarisations. The film is free-standing and has that mean ε, and the sunlight is AM1.5G. The sphere is far smaller than the wavelength, and a value for a range is a mean over photon energy.", "The lowest plasmon is taken as the first energy at which ε₁ rises through zero with an ε₂ under 2, or under 5 if that zero is sharp. The strongest peak of energy loss can lie far higher. Over 8 eV ε₁ often grazes zero, so the plasmon can be many eV wide, and another zero could have counted. Its energy hasn't been tested against measurement."], "caution": "The crystal's structure or ground state is in some doubt; see the notes after the results.", "values": {"unscreened_plasma_energy_of_free_electrons_eV": 4.54, "least_unscreened_plasma_energy_over_polarisations_eV": 2.43, "polarisation_of_plasmon_and_onset": "along a", "lowest_plasmon_eV": 14.11, "interband_onset_eV": null, "reflectance_percent": {"450 nm": 55, "550 nm": 60, "633 nm": 62, "650 nm": 63}, "permittivity_at_633_nm": {"ε1": -6.5, "ε2": 20}, "interband_ε2": {"0.5 eV": 84, "0.75 eV": 65, "1 eV": 43, "1.25 eV": 35, "1.5 eV": 28, "2 eV": 19, "3 eV": 15, "5 eV": 7.0}, "plasmonic_quality_−ε1/ε2_at_633_nm": 0.33, "colour_CIELAB": {"L*": 82, "a*": 0, "b*": 4, "C*": 4}, "sunlight_absorbed_by_an_opaque_piece_percent": 34, "daylight_through_a_10_nm_film_percent": 23, "width_of_hyperbolic_range_eV": 0.0, "absorption_of_a_small_sphere_in_water_um2_per_um3": {"400 to 700 nm": 16, "700 to 1350 nm": 3.9}, "mean_interband_ε2_from_800_to_2500_nm": 49}, "structure": {"origin_choice": 2, "cell": {"a": 4.335, "b": 4.423, "c": 19.383}, "sites": [["Y", "2a", 0.25, 0.25, 0.1276], ["Y", "2b", 0.25, 0.75, 0.6977], ["Sn", "2a", 0.25, 0.25, 0.4261], ["Sn", "2a", 0.25, 0.25, 0.5753], ["Sn", "2a", 0.25, 0.25, 0.8408], ["Sn", "2b", 0.25, 0.75, 0.0019], ["Sn", "2b", 0.25, 0.75, 0.2629]], "relaxed_in": "r²SCAN", "starting_structure": "a calculated one from the Materials Cloud three-dimensional crystals database, as copied in the data set Massive Atomic Diversity"}, "ground_state": {"method": "r²SCAN", "program": "dft", "energy_above_hull_meV_per_atom": 0, "magnetic_order": "none"}, "notes_on_the_results": {"notes": ["The free electrons' plasma energy is 4.54 eV (5.6 along a, 4.9 along b and 2.4 along c). The plasmon is given for light polarised along a, where the crystal conducts best. With the transitions between bands, the lowest plasmon lies at 14.11 eV, where that polarisation's ε₁ rises through zero and ε₂, with the free electrons' part, is 0.16.", "For light polarised along a, the ε₂ of the transitions between bands is already over 1 at 0.3 eV, the lowest energy that is looked at, so no onset is given. A clear window, in which it stays under 1 just above the plasmon, is looked for only where the plasmon lies under 5 eV.", "At 633 nm, depending on the polarisation, it reflects 64% along a, 64% along b and 58% along c, a contrast of 6 points.", "The absorption of a small sphere of it in water has no strong, clear peak between 0.5 and 5 eV, but rises to 74 μm² per μm³ by 5 eV. The sphere's plasmon needs ε₁ near −3.5 and a small ε₂.", "From 0.91 eV to 1.39 eV, ε₁ is negative for one polarisation and positive for another, and that is the widest of several such stretches. But to count as hyperbolic it has to be larger in size than ε₂ in both, and no such range is 0.05 eV wide. Within that stretch it comes nearest at 1.20 eV, where ε is −28 + 37i along a, −24 + 35i along b and 6.0 + 39i along c.", "The remaining notes are on the crystal's structure and ground state.", "Learned potentials relaxed some other structures of this formula and put them higher, and DFT didn't calculate them, so one may still be lower."]}, "run_times": {"this_property": ["r²SCAN single point with independent-particle optics (14 atoms, 180 k-points, 122 empty bands): 70 min on 4 vCPUs (AMD EPYC)."]}}